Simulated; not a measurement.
{"property": "capture of carriers at a defect's level", "host": "α-Al₂O₃", "formula": "Al2O3", "space_group": "R-3c", "defect": "C on a site of Al next to Cl on a site of O", "symbol": "C_Al–Cl_O", "level": "(0/-1)", "method": "Every value is calculated by DFT, and not measured, in our plane-wave PAW DFT code. Each is under its method's name: the screened hybrid HSE06; DD-r²SCAN, which is r²SCAN with a share of 1/ε∞ = 0.322 of unscreened exact exchange; the middle-range hybrid HISS; or plain r²SCAN, whose gap is too narrow. The cell has 190 sites, on r²SCAN's lattice, with one mean-value k-point and smooth cutoffs centred on 510 eV (HSE06 and HISS) and 540 eV (DD-r²SCAN and r²SCAN). Each charge's start came from a search of many sites, shapes and spins in r²SCAN and HSE06, on an earlier build. HSE06 relaxed those starts. To find two states that a downhill path joins, one charge's structure is then given the other charge and relaxed. Each method relaxed both states at those spins, and followed each along the line through the minima, with closed shells kept unpolarised. Lower electronic states were searched for at both minima's structures, and not at the other points. The points take a looser SCF tolerance than the default, which moved a test's energy by under 0.2 meV. Where the carrier leaves its orbital on the defect, the difference of the two curves is extended as a straight line. Levels have Kumagai and Oba's correction (Phys. Rev. B 89, 195205), and count from that method's own band edges. The ions beyond the cell are added, as a second vibration that a point charge displaces, to the relaxation energies, Huang–Rhys factors, light, barriers and cross-sections. Cross-sections follow Alkauskas, Yan and Van de Walle (Phys. Rev. B 90, 075202), on each method's anharmonic curves. All take HSE06's electron–phonon coupling with the bands within 26 meV of the edge, uncorrected for the cell's charge, and a point charge's Sommerfeld factor at HSE06's harmonic mean mass. That analysis is by our own code. There is no spin–orbit coupling, dispersion term, vibrational entropy or narrowing of the gap by vibrations.", "lab_check": {"result": "This kind missed most of the marks that were set before it was compared with measurements. Only its levels passed. The figures are HSE06's, mostly for Si, Ge and GaN, and no gate oxide or silicon nitride was checked.", "levels": "Passed in HSE06 and DD-r²SCAN, and missed in the other two. 55 of 57 were found, and missed by 0.13 eV on average (10% of the gap), and by up to 0.67. DD-r²SCAN's missed by 0.13, HISS's by 0.18 and r²SCAN's by 0.28. Differences within a host missed by 0.14 eV, which is 90% of their mean size, though those over 0.2 eV had the right sign in 93% of pairs. The only three in oxides (Ga₂O₃ and ZnO) were all about 0.4 eV too shallow (34 to 71% of their depth). HSE06's gaps of GaN and AlN are 8% too narrow, and the other hybrids' 5 to 16% too wide. Oxides' gaps may be further off.", "relaxation_energies": "Missed. 20 were too large by 0.17 eV on average (53% of the measured mean), as an offset and not a factor, and the other hybrids' were larger still. In GaN about 0.07 eV of that comes from how the measured ones are defined. Changes within a host were good to 28%, and those over 0.1 eV had the right sign in 96% of pairs. Ten phonon energies were 37% too low, largely as they leave out the ions beyond the cell.", "light": "Missed. All 16 energies were too low, by 0.45 eV on average (17%; DD-r²SCAN's missed by 12% and HISS's by 11%) and by up to 1.3 in ZnO, though changes over 0.2 eV within a host all had the right sign. Ten widths in GaN were within 11% on average, but their order was unreliable.", "cross_sections": "Missed badly. 30 of 44 got a value. The 16 that release under three times their relaxation energy were off by a median factor of 10, and by up to 10⁵. The other 14 were off by a median factor of about 6,000, and by up to 10¹⁰ or more, nearly all too low, as were all 7 at attractive centres.", "barriers": "Missed. The cross-sections' own had a value for only 11, which missed by 0.02 eV on average, or as much as their size. Of the 16 classical barriers on the curves, 8 were under 0.1 eV, and the rest were 0.12 to 2.3 eV. So a high barrier or a small cross-section here doesn't show that the real capture is slow."}, "known_error": "A random sample, of 69 levels of 25 defects, was repeated in HSE06 in a cell about twice as large, at one k-point. In gaps over 2 eV the levels moved by 0.3% of the gap on average, the relaxation energies by 1.5% of their mean and the barriers by 5% of theirs. In narrower gaps those were 1.3%, 7% and 27%, the last mostly in a few cases. Cross-sections typically moved under twofold, but at worst by over 10⁵ (in Ge). By the later, fuller set of those repeats, about one in nine distances between the minima, and one in seven Huang–Rhys factors, moved by 10% or more. Searching 26 crossings in all coordinates changed their barriers by about 20% of their mean, and lowered 5 by over 0.1 eV. In a small cell, VASP's HSE06 repeated 172 sums of the two relaxation energies to 0.3% of their mean in the wider gaps, and to 0.5% in the narrower. In one more it ended in another electronic state, and was 55% higher. A barrier that rests on an extended curve is rough. Searching 61 defects again, with three times the random moves, found a lower state at 7 of their 183 stable charges (4%).", "definitions": "Q is the mass-weighted distance along the straight line from the higher charge's minimum (x = 0) to the lower's (x = 1). A charge's relaxation energy is its energy at the other's structure above its own minimum. Its phonon energy is from the cell's curvature along Q about that minimum, and its Huang–Rhys factor counts the phonons in its relaxation. A barrier on the curves is the least classical energy at which the two states meet, with the carrier at its band's edge. Tunnelling or a crossing off the line can make a real activation energy far lower, and a repulsive centre's field adds to it. Marcus's is (released − λ)²/4λ, for the mean relaxation energy λ, where the two are within twofold. A capture is inverted if it releases more than the final charge's relaxation energy. Light's energies are vertical ones, between the level and that band's edge. They're given where they lie in the gap and both charges keep the carrier on the defect, and don't show that it glows. A width is at half height, for a Gaussian. It takes one vibration along the line for all those in the cell, and so is narrower than they would give wherever soft and stiff ones both take part. A cross-section is for direct capture by many phonons alone, into one final structure, and is the coefficient over √(3kT/m), with the density-of-states mass. It leaves out capture through excited or hydrogen-like states, other vibrations, Auger capture and light, so a real one can be far larger. The carrier is taken to be in its band, though many oxides trap holes by themselves. A host's atom between the sites, with an empty site beside it, has sometimes just swung aside by about 1 Å, with its bonds whole. A small v is a vacancy.", "notes_with_values_in_HSE06_unless_they_name_another_method": ["Some of these results are doubtful; see the notes after them."], "band_gap_eV": {"HSE06": 8.11, "DD-r²SCAN": 10.15, "HISS": 9.45, "r²SCAN": 7.15}, "level_above_valence_band_eV": {"HSE06": 6.14, "DD-r²SCAN": 7.1, "HISS": 6.74, "r²SCAN": 5.25}, "distance_between_the_minima_u½Å": {"HSE06": 1.63, "DD-r²SCAN": 1.66, "HISS": 1.68, "r²SCAN": 1.62}, "longest_move_of_an_atom_Å": {"HSE06": 0.15, "DD-r²SCAN": 0.14, "HISS": 0.14, "r²SCAN": 0.15}, "part_of_each_relaxation_energy_from_ions_beyond_the_cell_eV": 0.39, "states": [{"charge": 0, "net_spin_μB": 0, "structure_in_HSE06": "One C lies between the sites, with 2 O at 1.37 to 1.39 Å, 1 Cl at 2.01 Å and 1 Al at 2.16 Å. One Cl lies on a 4-fold site of O, with 1 C at 2.01 Å, 3 Al at 2.18 to 2.36 Å and 8 O at 2.61 to 2.74 Å. A 6-fold site of Al is empty, 1.55 Å from the C and 1.63 Å from the Cl. Those two atoms are 2.01 Å apart. Only an atom's twelve nearest neighbours are counted, and others may be as near as the last.", "relaxation_energy_eV": {"HSE06": 1.55, "DD-r²SCAN": 1.64, "HISS": 1.64, "r²SCAN": 1.53}, "phonon_energy_meV": {"HSE06": 62, "DD-r²SCAN": 63, "HISS": 62, "r²SCAN": 62}, "Huang_Rhys_factor": {"HSE06": 22.0, "DD-r²SCAN": 23.0, "HISS": 24.0, "r²SCAN": 22.0}}, {"charge": -1, "net_spin_μB": 1, "structure_in_HSE06": "One C lies between the sites, with 2 O at 1.43 to 1.47 Å and 1 Al at 2.03 Å. One Cl lies on a 4-fold site of O, with 3 Al at 2.14 to 2.31 Å, 1 C at 2.23 Å and 6 O at 2.64 to 2.75 Å. A 6-fold site of Al is empty, 1.61 Å from the C and 1.72 Å from the Cl. Those two atoms are 2.23 Å apart.", "relaxation_energy_eV": {"HSE06": 1.46, "DD-r²SCAN": 1.54, "HISS": 1.56, "r²SCAN": 1.45}, "phonon_energy_meV": {"HSE06": 58, "DD-r²SCAN": 59, "HISS": 59, "r²SCAN": 58}, "Huang_Rhys_factor": {"HSE06": 22.0, "DD-r²SCAN": 23.0, "HISS": 23.0, "r²SCAN": 22.0}}], "electron_capture": {"reaction": "C_Al–Cl_O(0) + e⁻ → C_Al–Cl_O(-1)", "centre": "neutral", "energy_released_eV": {"HSE06": 1.97, "DD-r²SCAN": 3.05, "HISS": 2.7, "r²SCAN": 1.9}, "barrier_on_the_curves_eV": {"HSE06": 0.05, "r²SCAN": 0.04}, "Marcus's_barrier_eV": {"HSE06": 0.04, "DD-r²SCAN": 0.34, "HISS": 0.19, "r²SCAN": 0.03}, "emitted_light_eV": {"HSE06": 0.51, "DD-r²SCAN": 1.51, "HISS": 1.14, "r²SCAN": 0.45}, "its_width_at_0_K_eV": {"DD-r²SCAN": 0.77, "HISS": 0.77}, "absorbed_light_that_frees_the_carrier_eV": {"HSE06": 3.53, "DD-r²SCAN": 4.69, "HISS": 4.34, "r²SCAN": 3.43}, "direct_multiphonon_cross_section_at_300_K_cm²": {"HSE06": 3.5e-18, "DD-r²SCAN": 5.8e-21, "HISS": 1.2e-19, "r²SCAN": 4.4e-18}, "its_range_among_the_hybrids_in_decades": 2.8, "in_HSE06": {"coupling_eV_per_u½Å": 0.0019, "coupling_taken_at": "C_Al–Cl_O(-1)", "Sommerfeld_factor_at_300_K": 1.0, "coefficient_at_300_K_cm³_per_s": 6.7e-11, "cross_section_cm²": {"150 K": 4.6e-18, "450 K": 3.2e-18}, "its_activation_energy_near_300_K_eV": -0.01}}, "hole_capture": {"reaction": "C_Al–Cl_O(-1) + h⁺ → C_Al–Cl_O(0)", "centre": "attractive", "energy_released_eV": {"HSE06": 6.14, "DD-r²SCAN": 7.1, "HISS": 6.74, "r²SCAN": 5.25}, "barrier_on_the_curves_eV": {"HSE06": "over 2.5", "DD-r²SCAN": "over 2.5", "HISS": "over 2.5", "r²SCAN": "over 2.5"}, "Marcus's_barrier_eV": {"HSE06": "over 2.5", "DD-r²SCAN": "over 2.5", "HISS": "over 2.5", "r²SCAN": 2.38}, "emitted_light_eV": {"HSE06": 4.59, "DD-r²SCAN": 5.46, "HISS": 5.1, "r²SCAN": 3.72}, "its_width_at_0_K_eV": {"HSE06": 0.79, "DD-r²SCAN": 0.81, "HISS": 0.81, "r²SCAN": 0.78}, "absorbed_light_that_frees_the_carrier_eV": {"HSE06": 7.6, "DD-r²SCAN": 8.64, "HISS": 8.3, "r²SCAN": 6.7}, "doubts_on_the_cross_section": "In HSE06 the capture releases over three times its relaxation energy, where one vibration gives far too little, and other routes usually take over. The coupling along the line is very weak, as it is where symmetry forbids it, so other vibrations, or a band just past the edge, may carry the capture. An attractive centre often captures much faster through its hydrogen-like states.", "direct_multiphonon_cross_section_at_300_K_cm²": {"HSE06": "under 1e-24", "DD-r²SCAN": "under 1e-24", "HISS": "under 1e-24", "r²SCAN": "under 1e-24"}, "in_HSE06": {"coupling_eV_per_u½Å": 0.001, "coupling_taken_at": "C_Al–Cl_O(0)", "Sommerfeld_factor_at_300_K": 15.0}}, "agreement_between_methods": {"the_level_lies": {"in the gap's upper half": "HSE06, DD-r²SCAN, HISS and r²SCAN"}, "the_lower_barrier_on_the_curves_is": {"the electron's": "HSE06, DD-r²SCAN, HISS and r²SCAN"}, "the_electron's_capture_is": {"inverted": "HSE06, DD-r²SCAN, HISS and r²SCAN"}, "the_hole's_capture_is": {"inverted": "HSE06, DD-r²SCAN, HISS and r²SCAN"}, "range_of_λ_among_the_hybrids_as_percent_of_its_mean": 6}, "atoms_in_HSE06": {"orbital_that_takes_the_carrier": "By Löwdin's projections at x = 0.5 and one k-point, which can make like atoms differ, it has 63% on C1 (mostly p) and 12% on Cl1 (mostly p), and 0% on the half of the atoms that is furthest from the defect.", "bonds_and_near_distances_that_change_most_Å_from_0_to_-1": ["C1–Cl1 2.013 → 2.235", "O1–Al6 2.366 → 2.208", "O7–Al1 2.119 → 2.265", "Al1–C1 2.157 → 2.029", "Al5–O2 2.101 → 2.001", "O2–C1 1.388 → 1.468"], "columns": "atom | place at x = 0, in Å from the defect's middle | move to x = 1, in Å | moments at x = 0 and 1, in μB | Bader charges likewise", "nearest_atoms": ["C1 | -0.36 -0.64 0.78 | -0.01 -0.09 0.03 | 0.00 0.55 | 0.94 0.34", "Cl1 | 0.57 0.95 -0.04 | 0.06 0.10 -0.04 | 0.00 0.12 | -0.71 -0.85", "O1 | 0.42 -1.64 0.27 | 0.08 -0.06 -0.04 | 0.00 0.07 | -1.46 -1.48", "O2 | -1.64 -0.52 0.25 | -0.07 -0.03 -0.02 | 0.00 0.06 | -1.46 -1.48", "O3 | -0.98 -1.64 -2.18 | 0.00 0.00 0.00 | 0.00 0.00 | -1.70 -1.71", "O4 | 1.36 -0.34 -2.20 | 0.00 0.01 -0.02 | 0.00 0.00 | -1.69 -1.70", "Al1 | -0.21 -0.32 2.90 | -0.03 -0.07 -0.10 | 0.00 0.01 | 2.58 2.57", "O5 | -0.98 1.07 -2.21 | 0.00 0.01 -0.02 | 0.00 0.00 | -1.70 -1.70", "Al2 | 2.42 1.05 1.10 | -0.01 0.01 -0.01 | 0.00 0.01 | 2.57 2.57", "O6 | -1.07 -1.96 2.39 | -0.07 -0.08 0.10 | 0.00 0.06 | -1.69 -1.72", "Al3 | -0.32 2.49 -1.41 | 0.02 0.00 -0.01 | 0.00 0.01 | 2.58 2.58", "Al4 | -0.21 2.56 1.50 | 0.01 -0.01 -0.03 | 0.00 0.01 | 2.58 2.58", "Al5 | -2.47 -1.72 -1.26 | 0.02 0.03 0.03 | 0.00 0.00 | 2.59 2.59", "Al6 | 2.18 -1.62 -1.31 | -0.06 0.02 0.04 | 0.00 0.01 | 2.59 2.58", "O7 | 0.51 0.97 4.42 | 0.01 0.01 0.02 | 0.00 0.00 | -1.72 -1.72"]}, "curves_in_HSE06": {"columns": "x | Q in u½Å | the cell's energy in eV above its own minimum, of C_Al–Cl_O(0) | of C_Al–Cl_O(-1). Brackets mark a point that the curve leaves out, as one charge's electrons are changing their state there or before it, and a dash one that wasn't obtained.", "points": ["-1.41 | -2.31 | 2.615 | –", "-1.05 | -1.72 | 1.411 | –", "-0.70 | -1.14 | 0.608 | (2.952)", "-0.34 | -0.56 | 0.145 | 1.913", "0.00 | 0.00 | 0.000 | 1.068", "0.25 | 0.41 | 0.075 | 0.603", "0.50 | 0.82 | 0.295 | 0.269", "0.75 | 1.23 | 0.657 | 0.068", "1.00 | 1.63 | 1.156 | 0.000", "1.36 | 2.22 | 2.109 | 0.141", "1.74 | 2.85 | 3.406 | 0.602", "2.13 | 3.48 | 5.016 | 1.402", "2.53 | 4.14 | 6.995 | 2.603"]}, "host_crystal": {"primitive_cell_Å": ["-4.7596 0.0000 0.0000", "2.3798 -4.1219 0.0000", "-2.3798 1.3740 4.3321"], "supercell_matrix": [[-2, -3, -1], [0, 2, -1], [3, 0, -1]], "nearest_image_Å": 12.7, "means_over_directions_in_r²SCAN": {"optical_permittivity": 3.1, "static_permittivity": 10.1, "mean_longitudinal_optical_phonon_meV": 108}, "masses_of_one_band_and_valley_in_HSE06": {"electron": {"density_of_states": 0.38, "harmonic_mean": 0.38}, "hole": {"density_of_states": 2.1, "harmonic_mean": 0.9}}}, "notes_on_the_results": {"notes_with_values_in_HSE06_unless_they_name_another_method": ["In C_Al–Cl_O(0), C has left its site.", "This C_Al–Cl_O(-1) lies 0.64 eV above the lowest that was found at that charge, and so is metastable. The level between the two charges' lowest states is at 5.50 eV from the valence band's edge.", "In C_Al–Cl_O(-1), C has left its site.", "C_Al–Cl_O(-1) is never the lowest charge (a negative U), by at least 0.16 eV: 0 and -2 are equal at 5.34 eV from the valence band's edge."]}, "run_times": ["HSE06 relaxation and search for lower electronic states in our DFT code, 4 runs (190 atoms): 26 to 40 s each on one H100.", "HSE06 in our DFT code: both charges' relaxations, the points of both curves, and the searches for lower electronic states (190 atoms): 157 s on one H100.", "HSE06 relaxation of the perfect supercell, and band edges in the primitive cell, in our DFT code (190 atoms): 22 s on one H200.", "HSE06 electron–phonon couplings with the band edges in our DFT code (190 atoms): 106 s on one H100.", "DD-r²SCAN in our DFT code: both charges' relaxations, the points of both curves, and the searches for lower electronic states (190 atoms): 199 s on one H100.", "DD-r²SCAN relaxation of the perfect supercell, and band edges in the primitive cell, in our DFT code (190 atoms): 14 s on one H200.", "HISS in our DFT code: both charges' relaxations, the points of both curves, and the searches for lower electronic states (190 atoms): 258 s on one H100.", "HISS relaxation of the perfect supercell, and band edges in the primitive cell, in our DFT code (190 atoms): 28 s on one H200.", "r²SCAN in our DFT code: both charges' relaxations, the points of both curves, and the searches for lower electronic states (190 atoms): 723 s on 32 vCPUs (AMD EPYC 9755).", "r²SCAN relaxation of the perfect supercell, and band edges in the primitive cell, in our DFT code (190 atoms): 12 s on 32 vCPUs (AMD EPYC)."]}